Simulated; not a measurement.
{"series": "The ions of HfCl₂₋ₙ(NH2)ₙ, in the gas", "what_changes": "the number of Cl ligands that NH2 replaces, n", "about": "These values are gathered from the members' own records, and the series may have further members that aren't given here. A pair of members is compared in the methods that have both. The methods disagree on it if two put it in opposite orders, each by more than any stated margin, and it's otherwise too close to tell if one is within that margin. Signs are counted likewise. A percentage is null where the mean size is within the margin. Agreement between methods doesn't show that they're right.", "quantities": [{"quantity": "the vertical ionisation energy, in eV", "methods_and_checks": ["Single points in PySCF, in a triple-zeta basis with diffuse functions (quadruple zeta for CCSD(T)), on ωB97X-D3(BJ) structures, with a shared spin–orbit shift and, unless the value is vertical, zero-point energy. A member may never have been made. The check that follows covers only the members that are marked as within it. On 24 measured vertical ionisation energies of transition metals' compounds (d⁰ and d¹⁰ halides and oxides, metallocenes and two carbonyls), ωB97M-V is off by a mean of 0.22 eV (2.3%), which passes the limit of 5% that was set beforehand, as do its trends."], "members": [{"member": "HfCl2", "note": "In the reference determinant of CCSD(T), HfCl2 is a mixture of spins (⟨S²⟩ is 0.51, against 0.00 for a pure singlet), which makes CCSD(T) and B2GP-PLYP-D3(BJ) less sure.", "ωB97M-V": 8.28, "PBE0-D3(BJ)": 8.09, "r²SCAN-D4": 8.15, "B2GP-PLYP-D3(BJ)": 8.03, "CCSD(T)": 8.15}, {"member": "HfCl(NH2)", "ωB97M-V": 7.39, "PBE0-D3(BJ)": 7.2, "r²SCAN-D4": 7.24, "B2GP-PLYP-D3(BJ)": 7.24, "CCSD(T)": 7.42}, {"member": "Hf(NH2)2", "ωB97M-V": 6.63, "PBE0-D3(BJ)": 6.4, "r²SCAN-D4": 6.26, "B2GP-PLYP-D3(BJ)": 6.5, "CCSD(T)": 6.69}], "agreement": {"margin": 0.05, "all methods": {"on_each_member's_sign": {"agree": 3, "disagree": 0}, "on_each_pair's_order": {"agree": 3, "disagree": 0}}, "PBE0-D3(BJ) against ωB97M-V": {"on_each_member's_sign": {"agree": 3, "disagree": 0}, "on_each_pair's_order": {"agree": 3, "disagree": 0}, "mean_difference": -0.203, "mean_absolute_difference_as_percent_of_the_mean_size": 2.7, "mean_absolute_difference_in_changes_between_members_as_percent_of_their_mean_size": 2.4}, "r²SCAN-D4 against ωB97M-V": {"on_each_member's_sign": {"agree": 3, "disagree": 0}, "on_each_pair's_order": {"agree": 3, "disagree": 0}, "mean_difference": -0.217, "mean_absolute_difference_as_percent_of_the_mean_size": 2.9, "mean_absolute_difference_in_changes_between_members_as_percent_of_their_mean_size": 14.5}, "B2GP-PLYP-D3(BJ) against ωB97M-V": {"on_each_member's_sign": {"agree": 3, "disagree": 0}, "on_each_pair's_order": {"agree": 3, "disagree": 0}, "mean_difference": -0.177, "mean_absolute_difference_as_percent_of_the_mean_size": 2.4, "mean_absolute_difference_in_changes_between_members_as_percent_of_their_mean_size": 7.3}, "CCSD(T) against ωB97M-V": {"on_each_member's_sign": {"agree": 3, "disagree": 0}, "on_each_pair's_order": {"agree": 3, "disagree": 0}, "mean_difference": -0.0133, "mean_absolute_difference_as_percent_of_the_mean_size": 1.0, "mean_absolute_difference_in_changes_between_members_as_percent_of_their_mean_size": 11.5}}}, {"quantity": "the adiabatic ionisation energy, in eV", "methods_and_checks": ["Single points in PySCF, in a triple-zeta basis with diffuse functions (quadruple zeta for CCSD(T)), on ωB97X-D3(BJ) structures, with a shared spin–orbit shift and, unless the value is vertical, zero-point energy. A member may never have been made. Each ion has the lowest form that any start reached. Other isomers weren't searched for, and may lie lower. The check that follows covers only the members that are marked as within it. On 23 measured adiabatic ionisation energies of transition metals' compounds (small oxides, carbonyls, Cp compounds and three monofluorides), ωB97M-V is off by a mean of 0.22 eV (2.9%), which passes the limit of 5% that was set beforehand, as do its trends."], "members": [{"member": "HfCl2", "note": "In the reference determinant of CCSD(T), HfCl2 is a mixture of spins (⟨S²⟩ is 0.51, against 0.00 for a pure singlet), which makes CCSD(T) and B2GP-PLYP-D3(BJ) less sure.", "ωB97M-V": 7.66, "PBE0-D3(BJ)": 7.4, "r²SCAN-D4": 7.34, "B2GP-PLYP-D3(BJ)": 7.46, "CCSD(T)": 7.61}, {"member": "HfCl(NH2)", "ωB97M-V": 6.99, "PBE0-D3(BJ)": 6.75, "r²SCAN-D4": 6.69, "B2GP-PLYP-D3(BJ)": 6.87, "CCSD(T)": 7.08}, {"member": "Hf(NH2)2", "ωB97M-V": 6.36, "PBE0-D3(BJ)": 6.1, "r²SCAN-D4": 5.88, "B2GP-PLYP-D3(BJ)": 6.26, "CCSD(T)": 6.47}], "agreement": {"margin": 0.05, "all methods": {"on_each_member's_sign": {"agree": 3, "disagree": 0}, "on_each_pair's_order": {"agree": 3, "disagree": 0}}, "PBE0-D3(BJ) against ωB97M-V": {"on_each_member's_sign": {"agree": 3, "disagree": 0}, "on_each_pair's_order": {"agree": 3, "disagree": 0}, "mean_difference": -0.253, "mean_absolute_difference_as_percent_of_the_mean_size": 3.6, "mean_absolute_difference_in_changes_between_members_as_percent_of_their_mean_size": 1.5}, "r²SCAN-D4 against ωB97M-V": {"on_each_member's_sign": {"agree": 3, "disagree": 0}, "on_each_pair's_order": {"agree": 3, "disagree": 0}, "mean_difference": -0.367, "mean_absolute_difference_as_percent_of_the_mean_size": 5.2, "mean_absolute_difference_in_changes_between_members_as_percent_of_their_mean_size": 13.8}, "B2GP-PLYP-D3(BJ) against ωB97M-V": {"on_each_member's_sign": {"agree": 3, "disagree": 0}, "on_each_pair's_order": {"agree": 3, "disagree": 0}, "mean_difference": -0.14, "mean_absolute_difference_as_percent_of_the_mean_size": 2.0, "mean_absolute_difference_in_changes_between_members_as_percent_of_their_mean_size": 7.7}, "CCSD(T) against ωB97M-V": {"on_each_member's_sign": {"agree": 3, "disagree": 0}, "on_each_pair's_order": {"agree": 3, "disagree": 0}, "mean_difference": 0.05, "mean_absolute_difference_as_percent_of_the_mean_size": 1.2, "mean_absolute_difference_in_changes_between_members_as_percent_of_their_mean_size": 12.3}}}, {"quantity": "the adiabatic electron affinity, in eV", "methods_and_checks": ["Single points in PySCF, in a triple-zeta basis with diffuse functions (quadruple zeta for CCSD(T)), on ωB97X-D3(BJ) structures, with a shared spin–orbit shift and, unless the value is vertical, zero-point energy. A member may never have been made. Each ion has the lowest form that any start reached. Other isomers weren't searched for, and may lie lower. The check that follows covers only the members that are marked as within it. On 36 measured adiabatic electron affinities of transition metals' compounds (mostly oxides and carbonyls, with only two halides), ωB97M-V is off by a mean of 0.20 eV (9.8%), which passes the limit of 12% that was set beforehand, as do its trends."], "members": [{"member": "HfCl2", "note": "In the reference determinant of CCSD(T), HfCl2 is a mixture of spins (⟨S²⟩ is 0.51, against 0.00 for a pure singlet), which makes CCSD(T) and B2GP-PLYP-D3(BJ) less sure.", "ωB97M-V": 1.25, "PBE0-D3(BJ)": 1.28, "r²SCAN-D4": 1.24, "B2GP-PLYP-D3(BJ)": 1.35, "CCSD(T)": 1.35}, {"member": "HfCl(NH2)", "ωB97M-V": 0.65, "PBE0-D3(BJ)": 0.7, "r²SCAN-D4": 0.7, "B2GP-PLYP-D3(BJ)": 0.69, "CCSD(T)": 0.67}, {"member": "Hf(NH2)2", "note": "Hf(NH2)2⁻ holds its electron so weakly that more diffuse functions might bind it markedly more.", "ωB97M-V": 0.05, "PBE0-D3(BJ)": 0.21, "r²SCAN-D4": 0.43, "B2GP-PLYP-D3(BJ)": 0.08, "CCSD(T)": 0.11}], "agreement": {"margin": 0.05, "all methods": {"on_each_member's_sign": {"agree": 2, "disagree": 0, "too_close_to_tell": 1}, "on_each_pair's_order": {"agree": 3, "disagree": 0}}, "PBE0-D3(BJ) against ωB97M-V": {"on_each_member's_sign": {"agree": 2, "disagree": 0, "too_close_to_tell": 1}, "on_each_pair's_order": {"agree": 3, "disagree": 0}, "mean_difference": 0.08, "mean_absolute_difference_as_percent_of_the_mean_size": 12.3, "mean_absolute_difference_in_changes_between_members_as_percent_of_their_mean_size": 10.8}, "r²SCAN-D4 against ωB97M-V": {"on_each_member's_sign": {"agree": 2, "disagree": 0, "too_close_to_tell": 1}, "on_each_pair's_order": {"agree": 3, "disagree": 0}, "mean_difference": 0.14, "mean_absolute_difference_as_percent_of_the_mean_size": 22.6, "mean_absolute_difference_in_changes_between_members_as_percent_of_their_mean_size": 32.5}, "B2GP-PLYP-D3(BJ) against ωB97M-V": {"on_each_member's_sign": {"agree": 2, "disagree": 0, "too_close_to_tell": 1}, "on_each_pair's_order": {"agree": 3, "disagree": 0}, "mean_difference": 0.0567, "mean_absolute_difference_as_percent_of_the_mean_size": 8.7, "mean_absolute_difference_in_changes_between_members_as_percent_of_their_mean_size": 5.8}, "CCSD(T) against ωB97M-V": {"on_each_member's_sign": {"agree": 2, "disagree": 0, "too_close_to_tell": 1}, "on_each_pair's_order": {"agree": 3, "disagree": 0}, "mean_difference": 0.06, "mean_absolute_difference_as_percent_of_the_mean_size": 9.2, "mean_absolute_difference_in_changes_between_members_as_percent_of_their_mean_size": 6.7}}}, {"quantity": "the peak of the total cross section for ionisation by electrons, in Å²", "methods_and_checks": ["The binary-encounter-Bethe (BEB) model, on PySCF's Hartree–Fock orbitals with its threshold moved to DFT's ionisation energy, or on G₀W₀'s levels from ωB97X-D3(BJ). Both have core potentials beyond Ne. On 1 measured peak cross section of a transition metal's compound, BEB on Hartree–Fock's levels is off by 0.30 Å² (2.0%), but that is too few to judge."], "members": [{"member": "HfCl2", "note": "In the reference determinant of CCSD(T), HfCl2 is a mixture of spins (⟨S²⟩ is 0.51, against 0.00 for a pure singlet), which makes CCSD(T) and B2GP-PLYP-D3(BJ) less sure.", "BEB on Hartree–Fock's levels": 11.0, "BEB on G₀W₀'s levels": 12.1}, {"member": "HfCl(NH2)", "BEB on Hartree–Fock's levels": 10.8, "BEB on G₀W₀'s levels": 12.1}, {"member": "Hf(NH2)2", "BEB on Hartree–Fock's levels": 10.8, "BEB on G₀W₀'s levels": 12.1}], "agreement": {"BEB on G₀W₀'s levels against BEB on Hartree–Fock's levels": {"on_each_member's_sign": {"agree": 3, "disagree": 0}, "on_each_pair's_order": {"agree": 0, "disagree": 0, "too_close_to_tell": 3}, "mean_difference": 1.23, "mean_absolute_difference_as_percent_of_the_mean_size": 11.3, "mean_absolute_difference_in_changes_between_members_as_percent_of_their_mean_size": 100.0}}}, {"quantity": "the mean static electronic polarisability, in Å³", "methods_and_checks": ["ωB97M-V without its VV10 term, in PySCF, with all electrons in x2c-TZVPPall and diffuse functions. The polarisability is the electronic part alone, from the dipole in small static fields. The check that follows covers only the members that are marked as within it. On 16 measured polarisabilities (of hydrides, halides, three metallocenes and OsO4), ωB97M-V is off by a mean of 0.31 Å³ (3.6%), which passes the limit of 6% that was set beforehand, as do its trends."], "members": [{"member": "HfCl2", "note": "In the reference determinant of CCSD(T), HfCl2 is a mixture of spins (⟨S²⟩ is 0.51, against 0.00 for a pure singlet), which makes CCSD(T) and B2GP-PLYP-D3(BJ) less sure.", "ωB97M-V": 12.6}, {"member": "HfCl(NH2)", "ωB97M-V": 13.5}, {"member": "Hf(NH2)2", "ωB97M-V": 14.6}]}]}